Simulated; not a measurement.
{"formula": "GdPdZn", "space_group": "P-62m", "property": "electric field gradients and quadrupole couplings", "method": {"name": "r²SCAN", "program": "our DFT code", "known_error": "In our tests on 74 crystals, none a known magnet or with a U, 83 quadrupole couplings lay typically 10% from the measured ones, but small ones can be far off, and in four salts with nearly degenerate d orbitals Fe's Mössbauer splittings were mostly 1.6 to 3 times too large."}, "notes": ["The gradients are for atoms at rest. Vzz is the tensor's principal value of largest size. A coupling is the size of eQVzz/h, for the isotope's tabulated quadrupole moment Q (Stone, IAEA, INDC(NDS)-0833, 2021). A site's number counts its element's sites in the structure's order.", "Spin–orbit coupling is left out, which can move the gradients at and beside Gd. In our tests it moved some heavy elements' by next to nothing, and Bi's in Bi₂Se₃ by over half.", "The gradient at Gd is less sure than the known error says: in our tests on three metals, Gd's was 0.4 to 1.6 times the measured one.", "The remaining notes are on the crystal's structure and ground state.", "A real form can lie above another if it is made at high pressure or temperature. DFT can also misrank two forms, as r²SCAN puts rutile above anatase, and hcp Co above bcc.", "A non-collinear magnetic order, of which none was calculated, may be lower.", "r²SCAN can choose the wrong magnetic order in a metal."], "caution": "Some of these results are doubtful; see the notes after them.", "values": {"sites": {"Gd": {"Vzz_1e21_V_per_m2": 1.93, "asymmetry": 0.59, "isotope": "155Gd", "quadrupole_coupling_size_MHz": 59.2, "highest_NQR_line_MHz": 31.2}, "Pd1": {"Vzz_1e21_V_per_m2": 0.64, "asymmetry": 1.0, "isotope": "105Pd", "quadrupole_coupling_size_MHz": 10.2, "highest_NQR_line_MHz": 2.7}, "Pd2": {"Vzz_1e21_V_per_m2": 12.5, "asymmetry": 0.05, "isotope": "105Pd", "quadrupole_coupling_size_MHz": 200, "highest_NQR_line_MHz": 60.0}, "Zn": {"Vzz_1e21_V_per_m2": 1.25, "asymmetry": 0.98, "isotope": "67Zn", "quadrupole_coupling_size_MHz": 3.69, "highest_NQR_line_MHz": 0.98}}}, "structure": {"cell": {"a": 7.306, "c": 3.866}, "sites": [["Gd", "3f", 0.4068, 0, 0], ["Pd", "1a", 0, 0, 0], ["Pd", "2d", "1/3", "2/3", 0.5], ["Zn", "3g", 0.753, 0, 0.5]], "relaxed_in": "r²SCAN", "starting_structure": "a calculated one from the Materials Project"}, "ground_state": {"method": "r²SCAN", "program": "our DFT code", "energy_above_hull_meV_per_atom": 10, "magnetic_order": "antiferromagnetic"}, "notes_on_the_results": {"notes": ["The gradient at Pd1 and Pd2 is what is left of large parts that cancel. In our repeats of gradients over 0.3 × 10²¹ V/m² that passed our other checks, our DFT code's and VASP's sizes differed by over a quarter at 3 of 36 sites of Pd and 12 of 55 of Pt.", "At Gd, Pd1 and Pd2, a coarser mesh of k-points may change the gradient by up to a quarter, or by 0.04 × 10²¹ V/m² where it is small.", "The gradients are those of the magnetic state, whose order, uneven filling of the orbitals or slight distortion can give a site a gradient or an asymmetry that the structure's symmetry forbids. Where it makes a site's atoms differ, the largest is given. Vzz runs from −1.81 to +1.93 at Gd. An NQR line leaves out the hyperfine field of that order, which would split it.", "Where the asymmetry is near 1, Vzz's sign and axis say little.", "The remaining notes are on the crystal's structure and ground state.", "The crystal lies 10 meV per atom above another structure of this formula, one built by analogy with a form of CePdZn, in space group Pnma."]}, "run_times": {"this_property": ["Our DFT code, r²SCAN single point with electric field gradients, 2 runs (18 atoms, spin-polarised): 94 s (245 k-points) and 2.9 min (576 k-points) on 16 vCPUs (AMD EPYC)."]}}